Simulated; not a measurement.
{"formula": "TiPt3Zn2", "space_group": "P4/mmm", "property": "magnetic moments under pressure", "method": {"name": "r²SCAN, from cells of slightly less and more volume with the shape and atoms relaxed, at 0 K", "program": "our DFT code", "known_error": "In our tests of r²SCAN on three strongly magnetic metals, the net moment's fall with pressure was within 12% of the measured one in two of them, but three times too small in YFe₂, and in 29 crystals whose d ln m/d ln V was 1 or more, another meta-GGA found no magnetic order in half, and typically differed by a factor of two in the rest."}, "notes": ["The values leave out spin–orbit coupling.", "The remaining notes are on the crystal's structure and ground state.", "r²SCAN can give a metal moments that are too large, or that the real one lacks, and can choose the wrong order."], "caution": "The crystal's structure or ground state is in some doubt; see the notes after the results.", "values": {"log_moment_slope_with_log_volume": 0.65, "hydrostatic_bulk_modulus_GPa": 198}, "structure": {"cell": {"a": 2.861, "c": 10.678}, "sites": [["Ti", "1a", 0, 0, 0], ["Pt", "1d", 0.5, 0.5, 0.5], ["Pt", "2h", 0.5, 0.5, 0.1733], ["Zn", "2g", 0, 0, 0.3398]], "relaxed_in": "r²SCAN", "starting_structure": "a calculated one from the Alexandria database"}, "ground_state": {"method": "r²SCAN", "program": "our DFT code", "energy_above_hull_meV_per_atom": 38, "magnetic_order": "antiferromagnetic", "kind_of_order_is_decided_in_this_method": false}, "repeats": [{"of": "a calculation under pressure", "report": ["This is VASP's calculation of the response to pressure, in r²SCAN, after the crystal was relaxed again.", "Under pressure: with 2% less and more volume (steps of 0.02 in ln V), and the shape and atoms relaxed, in the same magnetic order, the pressure changes by +4.20 and −3.71 GPa, which is a bulk modulus of 198 GPa.", "The integral of the spin density's size, which is 0.14 μB per atom, changes by −1.24% when squeezed and by +1.32% when stretched, so d ln m/d ln V is 0.64.", "To allow for noise, this repeat takes a kink 1.5 times as large as a first run would. It may leave a strained cell's shape less fully relaxed."], "run_times": {"this_calculation": ["The learned potential PET-OMat, finite-difference Hessian to precondition DFT's relaxation, 4 runs (12 atoms): 8 to 9 s each on 4 vCPUs, summing to 33 s."]}}], "notes_on_the_results": {"notes": ["With 2% less and more volume (steps of 0.02 in ln V), and the shape and atoms relaxed, in the same magnetic order, the pressure changes by +4.16 and −3.75 GPa, which is a bulk modulus of 198 GPa. Each 1% of volume changes a by 0.31% and c by 0.39%.", "The integral of the spin density's size, which is 0.14 μB per atom, changes by −1.27% when squeezed and by +1.32% when stretched, so d ln m/d ln V is 0.65.", "The remaining notes are on the crystal's structure and ground state.", "The magnetic order is undecided, since the lowest states are too close to rank with confidence."]}, "run_times": {"this_property": ["Our DFT code, r²SCAN relaxation in a fixed cell, 7 runs (12 atoms, 576 k-points, spin-polarised): from 11 s (1 step) to 46 s (3 steps) on 16 vCPUs, summing to 3.2 min."]}}